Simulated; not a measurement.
{"formula": "TaGe2", "space_group": "P6_422", "property": "surface energy and work function", "of": {"face": "(1 0 -1 0)", "termination": "half a plane of Ta, with 2 Ge at 0.70 Å beneath it as cut"}, "method": {"name": "r²SCAN on a slab", "program": "dft", "known_error": "In our r²SCAN tests, work functions were 0.2 eV too low on average and up to 0.7 (37 faces of 16 crystals), and five elements' mean surface energies within 21% of measurement; compounds' are untested."}, "notes": ["The surface stress is rough: in our test on one face of a metal, it went from 0.8 to 1.9 N/m with the mesh and the thickness.", "The cut leaves half of one plane on each side, and a face that ends in a whole plane can have very different values.", "The cut breaks 26.8 Ta–Ge (2.67 to 2.90 Å), 20.9 Ge–Ge (2.65 to 2.90 Å) and 6.0 Ta–Ta (3.35 Å) bonds per nm², for the two new faces together.", "The slab is bare and stoichiometric. A learned potential (PET-OMat) chose its cut and starting positions, from which r²SCAN relaxed it. A reconstruction may have been missed, and no other thickness was tried.", "The values leave out spin–orbit coupling."], "values": {"surface_energy_J_per_m2": 1.63, "work_function_eV": 4.27, "tensile_surface_stress_averaged_over_directions_N_per_m": 1.2, "outer_atoms_move_out_from_slab_middle_A": {"Ta": -0.46}}, "structure": {"cell": {"a": 4.97, "c": 6.744}, "sites": [["Ta", "3c", 0.5, 0, 0], ["Ge", "6i", 0.1636, 0.3272, 0]], "relaxed_in": "r²SCAN", "starting_structure": "a calculated one from the Alexandria database", "slab": {"atoms": 54, "thickness_A": 12.9, "surface_cell": {"a": 4.97, "b": 13.49, "gamma": 90.0}}}, "ground_state": {"method": "r²SCAN", "program": "dft", "energy_above_hull_meV_per_atom": 26, "magnetic_order": "none"}, "notes_on_the_results": {"notes": ["Another cut of this face gives 1.66 J/m², as the mean of its two sides."]}, "run_times": {"this_property": ["The learned potential PET-OMat, first guess at the structure, which DFT may not use (9 atoms): 6 s on 4 vCPUs (AMD EPYC).", "The learned potential PET-OMat, screening and relaxations of candidate slabs, 3 runs (at most 112 atoms): from 23 s (1 face) to 3.2 min (14 faces) on 16 vCPUs (AMD EPYC), summing to 4.2 min.", "r²SCAN relaxation in a fixed cell, 4 runs (cell with vacuum): from 25 s (18 atoms, 64 k-points, 6 steps) to 97 s (54 atoms, 24 k-points, 7 steps) on 16 vCPUs (AMD EPYC), summing to 4.6 min.", "r²SCAN single point, 5 runs: from 25 s (18 atoms, 121 k-points, cell with vacuum) to 99 s (54 atoms, 55 k-points, cell with vacuum) on 16 vCPUs (AMD EPYC), summing to 5.0 min.", "r²SCAN single point, 3 runs (9 atoms): from 26 s (1,210 k-points) to 1.9 min (1,584 k-points) on 4 vCPUs (AMD EPYC), summing to 3.9 min.", "Together these used 4.0 vCPU-hours.", "These runs were for 4 cuts of its faces together."]}}